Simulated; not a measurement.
{"material": "β-Ga₂O₃/β-In₀.₅Ga₁.₅O₃ on β-In₀.₂₅Ga₁.₇₅O₃(001)", "family": "junctions of β-Ga₂O₃'s alloys", "design": {"substrate": "beta-In0.25Ga1.75O3", "face": "001", "first": "beta-Ga2O3", "second": "beta-In0.5Ga1.5O3"}, "junction": "β-Ga₂O₃/β-In₀.₅Ga₁.₅O₃ on β-In₀.₂₅Ga₁.₇₅O₃(001)", "structure": "β-gallia", "substrate": "β-In₀.₂₅Ga₁.₇₅O₃", "face": "(001)", "method": {"program": "dft", "version": "0.2.0 for most permittivities and relaxations of superlattices", "settings": "PAW at 520 eV. Each layer is relaxed in r²SCAN as a strained bulk crystal. Its band edges are those of a dielectric-dependent hybrid, which is PBE0 with its share of exact exchange set once to the inverse of the layer's electronic permittivity in r²SCAN. r²SCAN adds the shifts from a finer k-mesh and from spin–orbit coupling. The potentials at the atoms of an r²SCAN superlattice line up the two layers, whose middles are held while the interfaces relax, and the barriers are the mean of its two interfaces'."}, "check_against_measurements": {"summary": "The barrier for electrons was compared with 10 measured junctions of β-(Al,Ga)₂O₃ on β-Ga₂O₃ (Bhuiyan et al., 2020, 2021 and 2023; Wakabayashi et al., 2018), each a valence offset from photoemission plus measured gaps, with up to 52% Al, which was rounded to eighths. Its mean error was 0.07 eV in a value and 0.12 eV in a change between two junctions, but nine of the ten come from one laboratory and are uncertain by 0.15 to 0.2 eV, and four are on (100), which isn't offered here since its calculated value depends by up to 0.2 eV on where the alloy's cell is cut. The barrier for holes, on which the type of alignment rests, failed its check, and the face's effect, alloys with In or more Al, other substrates and the gaps are unchecked.", "properties": {"barrier for electrons": {"bar": "met", "least_change_taken_as_resolved": "0.2 eV"}}, "failed": {"barrier for holes": "an error in a change of 0.133 eV, against a bar of 0.06 and 0.125 for predicting no change"}}, "warnings": "An alloy is one small ordered cell, the interfaces are undoped, and the atoms don't vibrate. Whether a layer could be grown, or would relax its strain, separate or take another structure, is untested.", "definitions": "The barrier for electrons is the second layer's conduction edge less the first's, and that for holes is the first's valence edge less the second's. Of the four methods, the last is the result, and the only one that the check against measurements speaks of. The substrate only sets the lattice in the plane. Strain is positive under tension, against a lattice that in an alloy is interpolated linearly between calculated ones.", "barriers_from_the_first_layer_into_the_second_eV": {"r²SCAN": {"electrons": -0.204, "holes": 0.019}, "HSE06": {"electrons": -0.228, "holes": 0.01}, "dielectric-dependent hybrid": {"electrons": -0.237, "holes": -0.005}, "that hybrid with spin–orbit coupling": {"electrons": -0.237, "holes": -0.004}}, "calculated_alignment": "between straddling and staggered, as one barrier is under 0.1 eV", "layers": [{"material": "β-Ga₂O₃", "is_an_ordered_model_of_an_alloy": false, "strains_along_the_cell_vectors_in_the_plane_percent": [1.49, 1.55], "principal_strains_in_the_plane_percent": [1.49, 1.55], "strain_along_the_growth_percent": -0.89, "mean_bonds_A": {"Ga–O": 2.012, "Ga–O in tetrahedra": 1.853}, "electronic_permittivity_r2scan": 3.81, "share_of_exact_exchange": 0.263, "orbitals_of_the_edges_r2scan": {"valence": {"O 2p": 0.986, "Ga 3d": 0.011}, "conduction": {"O 2s": 0.313, "O 2p": 0.01, "Ga 4s": 0.669, "Ga 4p": 0.008}}, "gap_eV": {"r²SCAN": 2.81, "HSE06": 3.954, "dielectric-dependent hybrid": 4.799, "that hybrid with spin–orbit coupling": 4.8}, "structure_before_relaxing_A": {"symbols": ["O", "O", "O", "O", "O", "O", "O", "O", "O", "O", "O", "O", "Ga", "Ga", "Ga", "Ga", "Ga", "Ga", "Ga", "Ga"], "cell": [[12.436, 0.0, 0.0], [0.0, 3.086, 0.0], [-1.374165, 0.0, 5.590384]], "positions": [[1.900782, 0.0, 0.614942], [8.118782, 1.543, 0.614942], [5.815096, 0.0, 1.436729], [12.033096, 1.543, 1.436729], [9.684062, 0.0, 2.442998], [3.466062, 1.543, 2.442998], [1.377773, 0.0, 3.147386], [7.595773, 1.543, 3.147386], [5.24674, 0.0, 4.153655], [-0.97126, 1.543, 4.153655], [9.161054, 0.0, 4.975442], [2.943054, 1.543, 4.975442], [7.776272, 0.0, 1.75538], [1.558272, 1.543, 1.75538], [3.285563, 0.0, 3.835003], [9.503563, 1.543, 3.835003], [11.035056, 0.0, 1.146029], [4.817056, 1.543, 1.146029], [0.026779, 0.0, 4.444355], [6.244779, 1.543, 4.444355]]}, "structure_after_relaxing_A": {"symbols": ["O", "O", "O", "O", "O", "O", "O", "O", "O", "O", "O", "O", "Ga", "Ga", "Ga", "Ga", "Ga", "Ga", "Ga", "Ga"], "cell": [[12.436, 0.0, 0.0], [0.0, 3.086, 0.0], [-1.399136, 0.0, 5.590891]], "positions": [[1.851373, -0.0, 0.605375], [8.069373, 1.543, 0.605375], [5.818089, -0.0, 1.445377], [12.036089, 1.543, 1.445377], [9.661479, -0.0, 2.427606], [3.443479, 1.543, 2.427606], [1.375385, -0.0, 3.163286], [7.593385, 1.543, 3.163286], [5.218775, -0.0, 4.145514], [-0.999225, 1.543, 4.145514], [9.185492, -0.0, 4.985517], [2.967492, 1.543, 4.985517], [7.753219, -0.0, 1.751946], [1.535219, 1.543, 1.751946], [3.283645, -0.0, 3.838946], [9.501645, 1.543, 3.838946], [11.052272, -0.0, 1.169798], [4.834272, 1.543, 1.169798], [-0.015408, -0.0, 4.421093], [6.202592, 1.543, 4.421093]]}}, {"material": "β-In₀.₅Ga₁.₅O₃", "is_an_ordered_model_of_an_alloy": true, "strains_along_the_cell_vectors_in_the_plane_percent": [-1.44, -1.5], "principal_strains_in_the_plane_percent": [-1.5, -1.44], "strain_along_the_growth_percent": 1.24, "mean_bonds_A": {"In–O": 2.139, "Ga–O": 2.015, "Ga–O in tetrahedra": 1.844}, "electronic_permittivity_r2scan": 3.83, "share_of_exact_exchange": 0.261, "orbitals_of_the_edges_r2scan": {"valence": {"O 2p": 0.977, "In 4d": 0.005, "Ga 4p": 0.009}, "conduction": {"O 2s": 0.3, "O 2p": 0.023, "In 5s": 0.196, "Ga 4s": 0.463, "Ga 4p": 0.013}}, "gap_eV": {"r²SCAN": 2.625, "HSE06": 3.736, "dielectric-dependent hybrid": 4.557, "that hybrid with spin–orbit coupling": 4.559}, "structure_before_relaxing_A": {"symbols": ["O", "O", "O", "O", "O", "O", "O", "O", "O", "O", "O", "O", "In", "Ga", "In", "Ga", "Ga", "Ga", "Ga", "Ga"], "cell": [[12.436, 0.0, 0.0], [0.0, 3.086, 0.0], [-1.325801, 0.0, 5.817672]], "positions": [[1.906102, 0.0, 0.639944], [8.124102, 1.543, 0.639944], [5.827525, 0.0, 1.495142], [12.045525, 1.543, 1.495142], [9.705197, 0.0, 2.542322], [3.487197, 1.543, 2.542322], [1.405002, 0.0, 3.275349], [7.623002, 1.543, 3.275349], [5.282674, 0.0, 4.32253], [-0.935326, 1.543, 4.32253], [9.204097, 0.0, 5.177728], [2.986097, 1.543, 5.177728], [7.791459, 0.0, 1.826749], [1.573459, 1.543, 1.826749], [3.318741, 0.0, 3.990923], [9.536741, 1.543, 3.990923], [11.044971, 0.0, 1.192623], [4.826971, 1.543, 1.192623], [0.065228, 0.0, 4.625049], [6.283228, 1.543, 4.625049]]}, "structure_after_relaxing_A": {"symbols": ["O", "O", "O", "O", "O", "O", "O", "O", "O", "O", "O", "O", "In", "Ga", "In", "Ga", "Ga", "Ga", "Ga", "Ga"], "cell": [[12.436, 0.0, 0.0], [0.0, 3.086, 0.0], [-1.318239, 0.0, 5.837883]], "positions": [[1.804997, -0.0, 0.6035], [8.243503, 1.543, 0.57923], [5.69716, -0.0, 1.466398], [12.008596, 1.543, 1.461486], [9.843066, 0.0, 2.646571], [3.390054, 1.543, 2.404722], [1.274695, -0.0, 3.191312], [7.727707, 1.543, 3.433162], [5.420602, 0.0, 4.371485], [-0.890835, 1.543, 4.376397], [9.312764, 0.0, 5.234384], [2.874258, 1.543, 5.258654], [7.789708, -0.0, 1.910008], [1.459691, 1.543, 1.759613], [3.328053, 0.0, 3.927875], [9.658071, 1.543, 4.07827], [11.047454, 0.0, 1.204581], [4.737109, 1.543, 1.14182], [0.070307, 0.0, 4.633302], [6.380652, 1.543, 4.696063]]}}], "superlattice": {"thicknesses_A": {"β-Ga₂O₃": 14.0, "β-In₀.₅Ga₁.₅O₃": 14.6}, "atoms_held": [1, 4, 7, 10, 13, 16, 19, 21, 23, 25, 26, 28, 31, 34, 37, 39, 41, 44, 46, 48, 51, 53, 54, 56, 58, 60, 63, 66, 69, 72, 75, 78, 80, 82, 85, 88, 91, 93, 95, 98], "structure_before_relaxing_A": {"symbols": ["O", "O", "O", "O", "O", "O", "O", "O", "O", "O", "O", "O", "O", "O", "O", "O", "O", "O", "O", "O", "O", "O", "O", "O", "O", "O", "O", "O", "O", "O", "Ga", "Ga", "Ga", "Ga", "Ga", "Ga", "Ga", "Ga", "Ga", "Ga", "Ga", "Ga", "Ga", "Ga", "Ga", "Ga", "Ga", "Ga", "Ga", "Ga", "O", "O", "O", "O", "O", "O", "O", "O", "O", "O", "O", "O", "O", "O", "O", "O", "O", "O", "O", "O", "O", "O", "O", "O", "O", "O", "O", "O", "O", "O", "In", "In", "Ga", "Ga", "In", "In", "In", "Ga", "Ga", "Ga", "Ga", "Ga", "Ga", "Ga", "Ga", "Ga", "Ga", "Ga", "Ga", "Ga"], "cell": [[12.436, 0.0, 0.0], [0.0, 3.086, 0.0], [5.642562, 0.0, 28.571935]], "positions": [[1.851373, 0.0, 0.605375], [12.888237, 0.0, 6.196266], [11.489101, 0.0, 11.787157], [8.069373, 1.543, 0.605375], [6.670237, 1.543, 6.196266], [5.271101, 1.543, 11.787157], [5.818089, 0.0, 1.445377], [4.418953, 0.0, 7.036268], [3.019817, 0.0, 12.627159], [12.036089, 1.543, 1.445377], [10.636953, 1.543, 7.036268], [9.237817, 1.543, 12.627159], [9.661479, 0.0, 2.427606], [8.262343, 0.0, 8.018497], [6.863207, 0.0, 13.609388], [3.443479, 1.543, 2.427606], [2.044343, 1.543, 8.018497], [13.081207, 1.543, 13.609388], [1.375385, 0.0, 3.163286], [12.412249, 0.0, 8.754177], [7.593385, 1.543, 3.163286], [6.194249, 1.543, 8.754177], [5.218775, 0.0, 4.145514], [3.819639, 0.0, 9.736405], [11.436775, 1.543, 4.145514], [10.037639, 1.543, 9.736405], [9.185492, 0.0, 4.985517], [7.786356, 0.0, 10.576408], [2.967492, 1.543, 4.985517], [14.004356, 1.543, 10.576408], [7.753219, 0.0, 1.751946], [6.354083, 0.0, 7.342837], [4.954947, 0.0, 12.933728], [1.535219, 1.543, 1.751946], [12.572083, 1.543, 7.342837], [11.172947, 1.543, 12.933728], [3.283645, 0.0, 3.838946], [1.884509, 0.0, 9.429837], [9.501645, 1.543, 3.838946], [8.102509, 1.543, 9.429837], [11.052272, 0.0, 1.169798], [9.653136, 0.0, 6.760689], [8.254, 0.0, 12.35158], [4.834272, 1.543, 1.169798], [3.435136, 1.543, 6.760689], [14.472, 1.543, 12.35158], [12.420592, 0.0, 4.421093], [11.021456, 0.0, 10.011984], [6.202592, 1.543, 4.421093], [4.803456, 1.543, 10.011984], [10.084037, 0.0, 17.499669], [8.765798, 0.0, 23.337552], [4.086543, 1.543, 17.475399], [15.204304, 1.543, 23.313282], [13.9762, 0.0, 18.362567], [12.657961, 0.0, 24.20045], [7.851636, 1.543, 18.357655], [6.533397, 1.543, 24.195538], [5.686106, 0.0, 19.54274], [16.803867, 0.0, 25.380623], [11.669094, 1.543, 19.300891], [10.350855, 1.543, 25.138774], [10.871974, 0.0, 14.249598], [9.553735, 0.0, 20.087481], [8.235496, 0.0, 25.925364], [4.888986, 1.543, 14.491448], [16.006747, 1.543, 20.329331], [14.688508, 1.543, 26.167214], [15.017881, 0.0, 15.429771], [13.699642, 0.0, 21.267654], [12.381403, 0.0, 27.105537], [8.706444, 1.543, 15.434683], [7.388205, 1.543, 21.272566], [6.069966, 1.543, 27.110449], [6.474043, 0.0, 16.29267], [5.155804, 0.0, 22.130553], [16.273565, 0.0, 27.968436], [12.471537, 1.543, 16.31694], [11.153298, 1.543, 22.154823], [9.835059, 1.543, 27.992706], [16.068748, 0.0, 18.806177], [14.750509, 0.0, 24.64406], [9.738731, 1.543, 18.655782], [8.420492, 1.543, 24.493665], [12.925332, 0.0, 14.986161], [11.607093, 0.0, 20.824044], [10.288854, 0.0, 26.661927], [6.81935, 1.543, 15.136556], [5.501111, 1.543, 20.974439], [16.618872, 1.543, 26.812322], [6.890494, 0.0, 18.10075], [5.572255, 0.0, 23.938633], [13.016149, 1.543, 18.037989], [11.69791, 1.543, 23.875872], [9.667586, 0.0, 15.691588], [8.349347, 0.0, 21.529471], [7.031108, 0.0, 27.367354], [3.541931, 1.543, 15.754349], [14.659692, 1.543, 21.592232], [13.341453, 1.543, 27.430115]]}, "structure_after_relaxing_A": {"symbols": ["O", "O", "O", "O", "O", "O", "O", "O", "O", "O", "O", "O", "O", "O", "O", "O", "O", "O", "O", "O", "O", "O", "O", "O", "O", "O", "O", "O", "O", "O", "Ga", "Ga", "Ga", "Ga", "Ga", "Ga", "Ga", "Ga", "Ga", "Ga", "Ga", "Ga", "Ga", "Ga", "Ga", "Ga", "Ga", "Ga", "Ga", "Ga", "O", "O", "O", "O", "O", "O", "O", "O", "O", "O", "O", "O", "O", "O", "O", "O", "O", "O", "O", "O", "O", "O", "O", "O", "O", "O", "O", "O", "O", "O", "In", "In", "Ga", "Ga", "In", "In", "In", "Ga", "Ga", "Ga", "Ga", "Ga", "Ga", "Ga", "Ga", "Ga", "Ga", "Ga", "Ga", "Ga"], "cell": [[12.436, 0.0, 0.0], [0.0, 3.086, 0.0], [5.642562, 0.0, 28.571935]], "positions": [[1.824871, 0.0, 0.564116], [12.888237, 0.0, 6.196266], [11.45038, 0.0, 11.783797], [8.10896, 1.543, 0.644707], [6.670237, 1.543, 6.196266], [5.284641, 1.543, 11.809241], [5.840142, 0.0, 1.428725], [4.418953, 0.0, 7.036268], [3.059183, 0.0, 12.688346], [12.025092, 1.543, 1.436532], [10.636953, 1.543, 7.036268], [9.197826, 1.543, 12.614417], [9.67534, 0.0, 2.433353], [8.262343, 0.0, 8.018497], [6.897927, 0.0, 13.668663], [3.433646, 1.543, 2.430846], [2.044343, 1.543, 8.018497], [13.092216, 1.543, 13.50918], [1.368623, 0.0, 3.149092], [12.412249, 0.0, 8.754177], [7.598989, 1.543, 3.173613], [6.194249, 1.543, 8.754177], [5.218471, 0.0, 4.131678], [3.819639, 0.0, 9.736405], [11.439866, 1.543, 4.153435], [10.037639, 1.543, 9.736405], [9.185492, 0.0, 4.985517], [7.77265, 0.0, 10.575137], [2.967492, 1.543, 4.985517], [14.029643, 1.543, 10.576455], [7.767013, 0.0, 1.784257], [6.354083, 0.0, 7.342837], [5.014572, 0.0, 12.983967], [1.527828, 1.543, 1.713632], [12.572083, 1.543, 7.342837], [11.10643, 1.543, 12.919293], [3.267665, 0.0, 3.83438], [1.884509, 0.0, 9.429837], [9.516886, 1.543, 3.841621], [8.102509, 1.543, 9.429837], [11.049349, 0.0, 1.14301], [9.653136, 0.0, 6.760689], [8.229329, 0.0, 12.35819], [4.836172, 1.543, 1.197672], [3.435136, 1.543, 6.760689], [14.538868, 1.543, 12.331117], [12.420592, 0.0, 4.421093], [11.015278, 0.0, 10.007309], [6.202592, 1.543, 4.421093], [4.813083, 1.543, 10.026439], [10.069565, 0.0, 17.499357], [8.765798, 0.0, 23.337552], [4.126395, 1.543, 17.478566], [15.204304, 1.543, 23.313282], [13.9762, 0.0, 18.362567], [12.657671, 0.0, 24.181835], [7.851636, 1.543, 18.357655], [6.5372, 1.543, 24.206272], [5.686106, 0.0, 19.54274], [16.795562, 0.0, 25.367058], [11.669094, 1.543, 19.300891], [10.356097, 1.543, 25.15181], [10.911342, 0.0, 14.31356], [9.553735, 0.0, 20.087481], [8.248619, 0.0, 25.931379], [4.886211, 1.543, 14.388027], [16.006747, 1.543, 20.329331], [14.681383, 1.543, 26.169977], [15.060529, 0.0, 15.500345], [13.699642, 0.0, 21.267654], [12.403622, 0.0, 27.071334], [8.669912, 1.543, 15.412868], [7.388205, 1.543, 21.272566], [6.054193, 1.543, 27.098769], [6.442111, 0.0, 16.280847], [5.155804, 0.0, 22.130553], [16.248139, 0.0, 27.931225], [12.471228, 1.543, 16.335272], [11.153298, 1.543, 22.154823], [9.897654, 1.543, 28.043775], [16.068748, 0.0, 18.806177], [14.733879, 0.0, 24.641724], [9.738731, 1.543, 18.655782], [8.434743, 1.543, 24.494473], [12.98823, 0.0, 15.033516], [11.607093, 0.0, 20.824044], [10.297457, 0.0, 26.695529], [6.761896, 1.543, 15.116194], [5.501111, 1.543, 20.974439], [16.607392, 1.543, 26.774165], [6.881016, 0.0, 18.094475], [5.572255, 0.0, 23.938633], [13.022923, 1.543, 18.048567], [11.69791, 1.543, 23.875872], [9.643704, 0.0, 15.702104], [8.349347, 0.0, 21.529471], [7.020792, 0.0, 27.339052], [3.609198, 1.543, 15.73649], [14.659692, 1.543, 21.592232], [13.336125, 1.543, 27.44842]]}}, "run_times": ["r²SCAN relaxation of a strained layer in the DFT code, 2 runs (20 atoms): 14 to 91 s each on 16 vCPUs (AMD EPYC).", "r²SCAN bands and permittivity of a strained layer in the DFT code, 2 runs (20 atoms): 85 to 141 s each on 16 vCPUs (AMD EPYC, Intel Xeon).", "r²SCAN, HSE06, dielectric-dependent hybrid and spin–orbit levels of a strained layer in the DFT code, 2 runs (20 atoms): 61 to 65 s each on 16 vCPUs (AMD EPYC).", "r²SCAN relaxation of the superlattice (100 atoms): 91 s on 16 vCPUs (AMD EPYC)."]}